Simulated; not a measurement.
{"formula": "Sc3Ir2Zn", "space_group": "P4/mmm", "property": "Mössbauer parameters", "of": {"nucleus": "193Ir"}, "method": {"name": "r²SCAN", "program": "dft", "known_error": "These runs use's own PAW data, which differ from the ground state's."}, "notes": ["Spin–orbit coupling is left out, which can move the gradients at and beside Ir. In our tests it moved some heavy elements' by next to nothing, and Bi's in Bi₂Se₃ by over half."], "structure": {"cell": {"a": 3.197, "c": 10.087}, "sites": [["Sc", "1a", 0, 0, 0], ["Sc", "2g", 0, 0, 0.323], ["Ir", "2h", 0.5, 0.5, 0.1646], ["Zn", "1d", 0.5, 0.5, 0.5]], "relaxed_in": "r²SCAN", "starting_structure": "a calculated one from the Alexandria database"}, "values": {"sites": {"Ir": {"isomer_shift_mm_per_s": 1.28, "quadrupole_splitting_mm_per_s": -0.3, "Vzz_1e21_V_per_m2": -1.93, "asymmetry": 0, "Vzz_axis": "along c"}}}, "ground_state": {"method": "r²SCAN", "program": "dft", "energy_above_hull_meV_per_atom": 3, "magnetic_order": "none"}, "notes_on_the_results": {"notes": ["The parameters are for atoms at rest. Velocities are for the γ ray of 73 keV. The splitting has the sign of eQVzz, for the ground level's tabulated quadrupole moment Q of +751 mb (Stone, IAEA, INDC(NDS)-0833, 2021).", "At Ir, a coarser mesh of k-points changes the quadrupole splitting by 0.05 mm/s.", "By Löwdin's projections in the DFT code, Ir's d orbitals hold 8.11 electrons, and dxy + dx²−y² − (dxz + dyz)/2 − dz² is −0.05, with z along the axis of Vzz. These counts move charge from anions to cations, so they compare only between sites with like neighbours, and to about 0.03 electron. A positive imbalance makes Vzz more positive, but uneven p orbitals, which aren't counted, often outweigh it.", "The isomer shift is against Ir metal, from the density at the nucleus by a straight line that is fitted to the measured shifts of 7 sites. So few sites make the known error itself unsure, and five of them are complex ions, which we calculated in salts of our own choice."]}, "run_times": {"this_property": ["r²SCAN single point with electric field gradients (6 atoms, 3,888 k-points): 2.3 min on 4 vCPUs (Intel Xeon).", "r²SCAN single point with electric field gradients on a coarser k-mesh as a check (6 atoms, 1,800 k-points): 46 s on 4 vCPUs (Intel Xeon).", "r²SCAN single point (6 atoms, 864 k-points): 16 s on 4 vCPUs (AMD EPYC).", "Together these used 13 vCPU-minutes."]}}